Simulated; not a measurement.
{"film": "amorphous MgAl₂O₄", "guest": "Rh", "charge": "0", "method": "Plane-wave PAW DFT in our DFT code, at Γ, in fixed periodic cells with one added atom of the guest. Many starts were proposed by a learned potential, and r²SCAN found every structure here, with a cutoff of 330 eV, coarse grids and a held total spin. Energies are single points at those structures, with a free spin and the program's search for lower electronic states, in r²SCAN, r²SCAN+rVV10 and PBEsol at 570 eV, and in HSE06 and DD-PBE0 at 510 eV. (The cutoffs are smooth, and the program's warnings quote their upper ends, 10% higher.) Another method may prefer another site, spin or path than r²SCAN's. DD-PBE0 is PBE0 with 1/ε∞ of exact exchange, here 0.36. A full shell with a wide gap was tested for a magnetic state only in r²SCAN. There is no spin–orbit coupling, and no thermal or zero-point term. A cell's highest filled and lowest empty Kohn–Sham levels are given where they lie at the guest, shifted for its images, which can put them outside the gap.", "cells": "The film is modelled by 6 periodic cells, with no surface, which were chosen from 8 for a low energy and a wide gap. First the learned potential PET-MAD-S 1.6 quenched them from the melt at a median rate of about 60 K/ps, with springs to keep hot anions from pairing. r²SCAN, in an earlier build of our DFT code, then aged each by keeping whichever of over 100 local disturbances lowered it, and r²SCAN+rVV10 relaxed it to zero stress. This record uses 2 of them.", "check_against_measurements": "This film and charge haven't been checked. In the method's main check, which it missed, singly charged ions' barriers in SiO₂ and As₂Se₃ were about a quarter too low. Six looser comparisons were from 56% too low to 31% too high, and four disputed or doubtful measurements were missed by factors of 2 to 9.", "known_errors": "Cells' barriers scatter by a median 21% of their mean. A missed chain leaves a barrier too high, and a missed site too low. Searched twice as hard from another seed, 11 barriers under 2.8 eV moved by a mean of 7% (37% at worst). Higher ones are usually too high: 11 moved by a mean of 12% (39% at worst), mostly downwards. The RPA, at r²SCAN's structures, differed from 113 full shells' barriers by a mean of 4%, and VASP's r²SCAN from 14 barriers by 1%. In cells four times as large, 9 barriers at charge +1 moved by a mean of 1.4%, and 3 other saddles weren't found again. Real films have rarer and deeper traps, and other defects, than a few small cells do.", "film_alone": {"atoms_in_a_cell": {"Al": 30, "Mg": 15, "O": 60}, "density_g_per_cm3": 3.11, "r²SCAN_permittivity_at_Γ_as_a_median_of_three_cells": {"static": 8.49, "optical": 2.79}, "gap_at_Γ_eV": {"r²SCAN": 4.29, "r²SCAN+rVV10": 4.22, "PBEsol": 3.54, "HSE06": 5.33, "DD-PBE0": 7.17}}, "definitions": "A cell's barrier is the highest top on the lowest chain of hops found that takes the guest from its lowest site to a site at least 10 Å away, and counts from the lowest site. The search, in r²SCAN, pulled the guest from the low sites in many directions, ran elastic bands between some of them, converged the saddles that mattered, and relaxed to both sides of each. The other methods were run only at the first site and r²SCAN's one or two highest tops, so they can miss their own highest. It's that atom's own barrier, with no field and no other defect. The charge is the whole cell's, and the barrier has no correction for its images. The film's strain energy is that of its atoms as they stand, with the guest taken away, over the untouched film. Its lasting change compares the last site with the first, each emptied and relaxed. Two of the film's atoms count as bonded up to 0.33 Å over their covalent radii's sum, unless both are Si, Ge, B or P and they share two or more N, O or C neighbours. A bond is listed as broken or made only if their distance also changes by over 0.5 Å, and a metal's contacts with metals, Si or Ge aren't listed.", "this_charge's_mean_energy_over_the_stablest_at_mid-gap_eV": {"r²SCAN": 0.37, "HSE06": 0.73}, "mean_barrier_eV": {"r²SCAN": 2.21, "r²SCAN+rVV10": 2.21, "PBEsol": 2.14, "HSE06": 2.18, "DD-PBE0": 2.2}, "methods_spread_percent_of_r²SCAN's": 3, "methods_agree_on_the_cells'_order": true, "rates": {"about": "log₁₀ of the rate a second of such a move, from each method's mean barrier, with an assumed prefactor of 10¹³ a second, no field, and the film and the charge unchanged. An error of 0.2 eV is 1.5 powers of ten at 400 °C.", "100 °C": {"r²SCAN": -16.8, "r²SCAN+rVV10": -16.8, "PBEsol": -15.9, "HSE06": -16.4, "DD-PBE0": -16.7, "r²SCAN's_slowest_and_fastest_cells": [-18.8, -15.1]}, "400 °C": {"r²SCAN": -3.5, "r²SCAN+rVV10": -3.5, "PBEsol": -3.0, "HSE06": -3.3, "DD-PBE0": -3.5, "r²SCAN's_slowest_and_fastest_cells": [-4.6, -2.5]}}, "by_cell": {"cell 1": {"search": "4 paths that a learned potential proposed, 548 pulls and 23 bands met 155 sites and 57 converged saddles, in 16,602 force calls, of which the last 3,666 gained little or nothing.", "barrier_eV": {"r²SCAN": 2.08, "r²SCAN+rVV10": 2.08, "PBEsol": 2.08, "HSE06": 2.04, "DD-PBE0": 2.08}, "r²SCAN": {"lowest_site": {"film's_bonds_changed": "none", "neighbours_Å": "O 2.09, O 2.14, O 2.43, Al 2.59", "guest's_Bader_charge_e": -0.17, "cell's_moment_μB": 1.0, "guest's_Hirshfeld_moment_μB": 0.85, "highest_filled_level": {"over_the_film's_valence_edge_eV": 2.41, "share_on_the_guest": 0.8}, "lowest_empty_level": {"over_the_film's_valence_edge_eV": 3.83, "share_on_the_guest": 0.67}, "film's_strain_energy_eV": 0.9, "atoms_within_3.6_Å_of_the_guest_xyz": "O 0.58 2.00 -0.24; O -0.86 -1.42 1.35; O -1.77 -1.11 -1.24; Al -0.85 1.99 -1.38; Al 2.27 -1.04 -0.70; O 2.37 -1.08 1.18; Al -1.14 -0.23 2.67; O -2.40 1.71 -0.29; Al -2.97 0.11 -0.75; Mg -0.12 2.71 1.45; Mg 0.92 -2.13 2.03; Al -2.08 -2.26 0.36; Al 2.32 2.11 -0.44; O 2.90 0.66 -1.15; O -1.15 1.51 2.60; O -1.55 1.00 -2.70; O 1.58 -2.87 -0.66; O 1.85 -1.27 -2.51; Al -1.32 -0.78 -3.02"}, "highest_top": {"distance_from_the_lowest_site_Å": 9.2, "film's_bonds_changed_since_then": {"broken": {"Al–O": 3, "Mg–O": 4}, "made": {"Al–O": 3, "Mg–O": 2}}, "neighbours_Å": "O 2.07, O 2.15, Al 2.18, O 2.50, O 2.52", "guest's_Bader_charge_e": -0.25, "cell's_moment_μB": 1.0, "guest's_Hirshfeld_moment_μB": 0.77, "highest_filled_level": {"over_the_film's_valence_edge_eV": 1.39, "share_on_the_guest": 0.73}, "lowest_empty_level": {"over_the_film's_valence_edge_eV": 2.94, "share_on_the_guest": 0.65}, "film's_strain_energy_eV": 4.58, "atoms_within_3.6_Å_of_the_guest_xyz": "O 0.98 -1.67 0.73; O -0.66 1.72 -1.10; Al -0.30 -1.39 -1.65; O 0.85 0.66 2.26; O -1.99 -1.49 0.39; Al 1.12 1.95 -1.38; Al 1.93 -0.72 1.85; Mg -1.32 2.53 0.59; Mg -0.63 -2.42 1.55; O 1.79 2.37 0.18; O 1.98 0.68 -2.20; Al -2.48 -0.39 1.70; O -2.38 1.33 1.70; O -1.18 -1.02 2.83; Al 1.42 2.28 1.86; O 0.13 -3.07 -1.73; O -0.40 -1.13 -3.34; Al -2.09 1.84 -2.21"}, "hops": [{"top_eV": 1.83, "neighbours_at_the_top_Å": "O 2.05, O 2.22, O 2.24, Al 2.35, Al 2.46, O 2.60, Mg 2.62", "next_site_eV": 0.91, "neighbours_there_Å": "O 1.95, O 2.13, O 2.31, Mg 2.54", "guest_moves_Å": 3.5, "film's_largest_move_Å": 1.1, "lesser_sites_passed": 2}, {"top_eV": 1.91, "neighbours_at_the_top_Å": "O 2.18, O 2.37, Al 2.44, Mg 2.48, O 2.50, O 2.68", "next_site_eV": 0.36, "neighbours_there_Å": "O 2.09, O 2.14, O 2.30, Mg 2.49", "guest_moves_Å": 3.0, "film's_largest_move_Å": 1.1, "lesser_sites_passed": 1}, {"top_eV": 1.73, "neighbours_at_the_top_Å": "O 2.03, O 2.18, O 2.36, O 2.49, Al 2.52, Al 2.59, Al 3.11", "next_site_eV": 1.03, "neighbours_there_Å": "O 2.06, O 2.11, Al 2.26, O 2.32", "guest_moves_Å": 2.4, "film's_largest_move_Å": 1.5, "lesser_sites_passed": 3}, {"top_eV": 1.87, "neighbours_at_the_top_Å": "O 2.06, O 2.21, Al 2.27, O 2.40, Al 2.48", "next_site_eV": 1.54, "neighbours_there_Å": "O 2.06, O 2.13, Al 2.25, Al 2.46, O 2.63", "guest_moves_Å": 1.5, "film's_largest_move_Å": 0.7}, {"top_eV": 2.08, "neighbours_at_the_top_Å": "O 2.07, O 2.15, Al 2.18, O 2.50, O 2.52", "next_site_eV": 0.27, "neighbours_there_Å": "O 2.06, O 2.07, Al 2.39, O 2.62", "guest_moves_Å": 1.6, "film's_largest_move_Å": 1.4, "lesser_sites_passed": 1}], "film's_bonds_changed_at_the_end": {"broken": {"Al–O": 1, "Mg–O": 4}, "made": {"Al–O": 2, "Mg–O": 1}}, "lasting_change_in_the_film_eV": 0.15}}, "cell 2": {"search": "199 pulls and 16 bands met 67 sites and 10 converged saddles, in 5,423 force calls, of which the last 3,891 gained little or nothing.", "barrier_eV": {"r²SCAN": 2.35, "r²SCAN+rVV10": 2.34, "PBEsol": 2.2, "HSE06": 2.32, "DD-PBE0": 2.33}, "r²SCAN": {"lowest_site": {"film's_bonds_changed": {"made": {"Mg–O": 1}}, "neighbours_Å": "O 2.08, O 2.14, O 2.24, Al 2.42, O 2.50", "guest's_Bader_charge_e": -0.28, "cell's_moment_μB": 1.0, "guest's_Hirshfeld_moment_μB": 0.68, "highest_filled_level": {"over_the_film's_valence_edge_eV": 1.92, "share_on_the_guest": 0.54}, "lowest_empty_level": {"over_the_film's_valence_edge_eV": 3.46, "share_on_the_guest": 0.54}, "film's_strain_energy_eV": 1.23, "atoms_within_3.6_Å_of_the_guest_xyz": "O 1.12 -0.90 -1.50; O -1.68 0.75 1.09; O -1.03 0.57 -1.91; Al 0.85 -2.25 -0.22; O 0.98 1.06 2.04; Al -0.49 1.96 1.64; Al -0.73 -1.22 -2.23; Mg 2.28 0.75 -1.40; Mg -2.64 0.71 -0.80; Al 0.77 -0.44 2.93; O -0.45 -2.84 -1.37; O -0.89 -1.18 2.85; O -2.54 -2.02 0.61; Al -1.35 -2.53 1.76; Al -0.17 1.70 -2.91; O 0.23 -3.21 1.28; O -0.53 3.37 0.69; Al -2.16 0.23 2.83; O 3.56 0.33 0.14"}, "highest_top": {"distance_from_the_lowest_site_Å": 8.7, "film's_bonds_changed_since_then": {"broken": {"Mg–O": 2}, "made": {"Mg–O": 3}}, "neighbours_Å": "O 1.98, O 2.08, O 2.34, Al 2.39, Mg 2.42", "guest's_Bader_charge_e": -0.25, "cell's_moment_μB": 1.0, "guest's_Hirshfeld_moment_μB": 0.79, "highest_filled_level": {"over_the_film's_valence_edge_eV": 2.49, "share_on_the_guest": 0.72}, "lowest_empty_level": {"over_the_film's_valence_edge_eV": 3.87, "share_on_the_guest": 0.61}, "film's_strain_energy_eV": 2.91, "atoms_within_3.6_Å_of_the_guest_xyz": "O 0.64 -1.08 1.53; O -0.81 1.65 -0.95; O 0.54 -0.76 -2.15; Al 1.56 0.50 1.74; Mg -1.29 -1.38 -1.52; Al -0.05 2.47 0.38; O 1.58 2.12 1.11; O -2.67 -1.75 -0.22; Al 1.66 0.44 -2.74; Al -0.14 -1.14 3.14; Al -2.28 1.59 -1.89; Al 1.23 -2.47 -2.02; O 0.56 0.60 3.36; Al -2.05 -2.50 1.26; O 2.68 -2.02 -0.94; O -0.57 -3.36 0.78; O -1.00 2.84 1.83; O -2.52 -0.19 -2.47"}, "hops": [{"top_eV": 1.56, "neighbours_at_the_top_Å": "O 2.12, O 2.18, Al 2.29, O 2.31, Mg 2.52, Al 2.55, Mg 2.74, Mg 3.06", "next_site_eV": 0.66, "neighbours_there_Å": "O 2.08, O 2.18, Mg 2.54, Al 2.56, O 2.58, Al 2.67, Mg 2.77", "guest_moves_Å": 3.2, "film's_largest_move_Å": 0.4, "lesser_sites_passed": 1}, {"top_eV": 1.98, "neighbours_at_the_top_Å": "O 2.19, O 2.32, Al 2.33, O 2.37, O 2.42, Al 2.55, Mg 2.64", "next_site_eV": 0.97, "neighbours_there_Å": "O 2.12, O 2.13, Al 2.37, O 2.41, Al 2.52", "guest_moves_Å": 3.1, "film's_largest_move_Å": 0.4, "lesser_sites_passed": 1}, {"top_eV": 1.32, "neighbours_at_the_top_Å": "O 2.14, O 2.38, O 2.47, Al 2.64", "next_site_eV": 0.46, "neighbours_there_Å": "O 2.22, O 2.43, Al 2.56, Mg 3.23", "guest_moves_Å": 1.7, "film's_largest_move_Å": 0.4, "lesser_sites_passed": 1}, {"top_eV": 2.35, "neighbours_at_the_top_Å": "O 1.98, O 2.08, O 2.34, Al 2.39, Mg 2.42", "next_site_eV": 0.02, "neighbours_there_Å": "O 2.08, O 2.09, O 2.21, Al 2.42, Al 2.59, O 2.59", "guest_moves_Å": 5.1, "film's_largest_move_Å": 0.5, "lesser_sites_passed": 1}], "film's_bonds_changed_at_the_end": "none", "lasting_change_in_the_film_eV": 0.0}}}, "doubts": ["Some of these results are doubtful; see the notes after them."], "notes_on_the_results": {"doubts": ["In cell 1 the guest leaves the film damaged, so a lower way probably exists, which may be a collective one."]}, "run_times": ["further relaxations at one charge, in r²SCAN at the searches' cutoff, in our DFT code, 2 runs (106 atoms): 83 to 88 s each on one H100.", "a stretch of the search for hops, in r²SCAN at the searches' cutoff, in our DFT code, 5 runs (106 atoms): 647 to 1,228 s each on one H100.", "searches for saddles and their ends with a learned potential, and not DFT, 2 runs (106 atoms): 317 to 372 s each on one shared H100.", "saddles from proposed paths, in r²SCAN at the searches' cutoff, in our DFT code (106 atoms): 141 s on one H100.", "bands that could complete a lower chain, in r²SCAN at the searches' cutoff, in our DFT code, 3 runs (106 atoms): 39 to 79 s each on one H100.", "single points in r²SCAN, with the search for lower states, in our DFT code, 7 runs (105 to 106 atoms): 54 to 389 s each on 8 vCPUs (AMD EPYC 9755).", "single points in r²SCAN, then r²SCAN+rVV10, then PBEsol, with the search for lower states, in our DFT code, 5 runs (106 atoms): 142 to 191 s each on 8 vCPUs (AMD EPYC 9755).", "single points in HSE06, then DD-PBE0, with the search for lower states, in our DFT code, 5 runs (106 atoms): 26 to 32 s each on one H100.", "relaxations of the film with the guest taken out, in r²SCAN at the searches' cutoff, in our DFT code, 2 runs (105 atoms): 154 to 183 s each on 4 vCPUs (AMD EPYC 9755)."]}